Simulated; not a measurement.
{"formula": "KErP2S7", "space_group": "P2_1/c", "property": "electronic permittivity and Born charges", "method": {"name": "HSE06 perturbation theory, with the ions held, on the structure from r²SCAN", "program": "our DFT code", "known_error": "In our tests of HSE06 on 19 crystals without moments, the electronic permittivity was typically 2% from the measured one, and at worst 35% too low, but no tested crystal had 4f in the core."}, "notes": ["The indices and the reflectance, at normal incidence, hold well below the gap and above the vibrations, and the polarisability is by Clausius and Mossotti's relation. A single permittivity is a mean over directions, and the single index and the reflectance follow from the mean electronic permittivity. The principal indices are listed lowest first, and the birefringence is their spread.", "Tensors have x along a and y in the plane of a and b, and a Born tensor is that of the atom at its site's listed position, with a row for each direction of the field. An element's sites are numbered in the structure's order.", "The structure's stability wasn't tested in HSE06.", "The remaining notes are on the crystal's structure and ground state.", "Er is calculated as trivalent, with its 4f electrons held in the core, so their moment and levels are left out. Its PAW file is pslibrary's, regenerated with an added f projector that was set by agreement with VASP.", "The gap in r²SCAN is usually too narrow, but the 4f levels that are left out, above all Pr's and Tb's, can really lie inside a wide gap, and make the real one narrower still."], "caution": "Some of these results are doubtful; see the notes after them.", "structure": {"cell": {"a": 9.577, "b": 12.34, "c": 8.977, "beta": 90.15}, "sites": [["K", "4e", 0.1093, 0.1901, 0.1294], ["Er", "4e", 0.3584, 0.6429, 0.6076], ["P", "4e", 0.2255, 0.6063, 0.976], ["P", "4e", 0.323, 0.0341, 0.8015], ["S", "4e", 0.1306, 0.7118, 0.1139], ["S", "4e", 0.1319, 0.5575, 0.7876], ["S", "4e", 0.1739, 0.5319, 0.4307], ["S", "4e", 0.2572, 0.0487, 0.5762], ["S", "4e", 0.3544, 0.1921, 0.8542], ["S", "4e", 0.4077, 0.6796, 0.9188], ["S", "4e", 0.5, 0.5545, 0.3211]], "relaxed_in": "r²SCAN", "starting_structure": "a calculated one from the Materials Project"}, "values": {"electronic_permittivity": 4.41, "refractive_index": 2.1, "principal_refractive_indices": [1.971, 2.094, 2.224], "birefringence": 0.253, "reflectance_below_the_gap": 0.126, "electronic_polarisability_Å3_per_formula_unit": 33.7, "electronic_permittivity_tensor": [[3.9, 0, 0.1], [0, 4.38, 0], [0.1, 0, 4.94]], "born_charges_e": [{"site": "K", "mean": 1.44, "tensor": [[1.7, -0.14, -0.03], [0.03, 1.42, 0.07], [-0.11, -0.04, 1.18]]}, {"site": "Er", "mean": 3.25, "tensor": [[2.61, -0.55, 0.13], [-0.87, 3.22, 0.13], [0.22, -0.09, 3.92]]}, {"site": "P1", "mean": 2.5, "tensor": [[1.5, -0.07, 0.07], [0.11, 2.77, 0.08], [0.11, -0.61, 3.23]]}, {"site": "P2", "mean": 2.44, "tensor": [[2.13, 0.46, 0.06], [0.64, 2.23, 0.39], [0.03, -0.83, 2.95]]}, {"site": "S1", "mean": -1.37, "tensor": [[-1.27, 0.09, 0.26], [-0.05, -1.56, -0.36], [0.26, -0.23, -1.26]]}, {"site": "S2", "mean": -1.5, "tensor": [[-0.94, -0.19, -0.27], [-0.18, -1.14, -0.03], [-0.3, 0.07, -2.42]]}, {"site": "S3", "mean": -1.36, "tensor": [[-1.39, 0.2, 0.23], [0.26, -1.04, -0.47], [0.27, -0.72, -1.65]]}, {"site": "S4", "mean": -1.25, "tensor": [[-0.51, -0.02, -0.24], [-0.07, -1.43, -0.46], [-0.29, -0.28, -1.82]]}, {"site": "S5", "mean": -1.47, "tensor": [[-1.41, -0.21, -0.16], [-0.3, -1.82, -0.35], [-0.2, -0.18, -1.17]]}, {"site": "S6", "mean": -1.34, "tensor": [[-0.88, -0.31, 0.11], [-0.42, -1.32, -0.38], [0.18, -0.26, -1.81]]}, {"site": "S7", "mean": -1.35, "tensor": [[-1.55, 0.13, -0.16], [0.22, -1.33, -0.12], [-0.17, -0.39, -1.15]]}]}, "ground_state": {"method": "r²SCAN", "program": "our DFT code", "energy_above_hull_meV_per_atom": 0, "magnetic_order_without_4f_moments": "none"}, "notes_on_the_results": {"notes": ["The field's k-mesh was a little too coarse. So HSE06's response is corrected by two thirds of the change that r²SCAN shows from that mesh to a converged one, since HSE06's electronic permittivity changed by about that share in our tests. Uncorrected, the mean electronic permittivity is 4.30."]}, "run_times": {"this_property": ["Our DFT code, HSE06 single point (44 atoms, 4 k-points): 6.0 min on 16 vCPUs (Intel Xeon).", "Our DFT code, HSE06 DFPT permittivity and Born charges with their ground state (44 atoms, 4 k-points): 21 min on 32 vCPUs (Intel Xeon).", "Our DFT code, r²SCAN DFPT permittivity and Born charges with their ground state, 2 runs (44 atoms): 3.1 min (4 k-points) and 22 min (12 k-points, 192-point k-mesh for the field's response in a reduced basis) on 16 vCPUs (Intel Xeon).", "Together these used 19 vCPU-hours."]}}